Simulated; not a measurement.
{"formula": "SrGe3S4", "space_group": "Pm", "property": "relaxed structure and formation energy", "method": {"name": "r²SCAN", "program": "dft", "known_error": "On compounds other than oxides and halides in our tests, it missed measured formation enthalpies by 0.06 eV per atom and volumes by 1.6% on average. Its competing phases and elements may have used any of our builds. Put on one zero, their energies agreed within 0.13 meV per atom in nine of ten, but about one magnetic run in fifty ended in another state."}, "notes": ["The hull is built from a list of measured and predicted phases of these elements, in the same method. Most of those were relaxed by a learned potential and then loosely by DFT, which in a few left the potential's cell as it was.", "A label such as Ge1 counts that element's sites, in the structure's order.", "Our list of phases has no other structure of this formula, so none was compared."], "structure": {"cell": {"a": 4.3, "b": 3.817, "c": 10.921, "beta": 91.49}, "sites": [["Sr", "1a", 0, 0, 0], ["Ge", "1a", 0.1774, 0, 0.5161], ["Ge", "1b", 0.5338, 0.5, 0.7159], ["Ge", "1b", 0.7737, 0.5, 0.2359], ["S", "1a", 0.4273, 0, 0.2316], ["S", "1a", 0.9023, 0, 0.7154], ["S", "1b", 0.4946, 0.5, 0.9287], ["S", "1b", 0.8477, 0.5, 0.4481]], "relaxed_in": "r²SCAN", "before_relaxation": {"source": "a calculated one from the Open Quantum Materials Database", "space_group": "Pm", "cell": {"a": 4.255, "b": 3.869, "c": 10.928, "beta": 90.49}, "sites": [["Sr", "1a", 0, 0, 0], ["Ge", "1a", 0.2112, 0, 0.5075], ["Ge", "1b", 0.5539, 0.5, 0.7202], ["Ge", "1b", 0.7643, 0.5, 0.2427], ["S", "1a", 0.4059, 0, 0.2453], ["S", "1a", 0.9281, 0, 0.7184], ["S", "1b", 0.4983, 0.5, 0.9372], ["S", "1b", 0.8637, 0.5, 0.4541]]}}, "values": {"formation_energy_eV_per_atom": -0.771, "energy_above_hull_meV_per_atom": 103, "cohesive_energy_eV_per_atom": 3.93, "band_gap_eV": 0.93, "gap_is_direct": false, "least_direct_gap_eV": 0.95, "density_g_per_cm3": 4.02, "volume_Å3_per_atom": 22.4, "magnetic_order": "none", "dimensions_of_bonding": 3, "is_polar": true, "nearest_neighbours_Å": {"Ge–S": 2.33, "Sr–S": 2.98}, "neighbours": {"Sr": "7 S (6 at 2.98 to 3.13 and 1 at 3.58 Å) and 2 Ge at 3.37 Å", "Ge1": "3 S (2 at 2.48 and 1 at 2.50 Å) [GeS₃ trigonal pyramid]", "Ge2": "3 S (1 at 2.33 and 2 at 2.48 Å) [GeS₃ trigonal pyramid]", "Ge3": "3 S (1 at 2.33 and 2 at 2.42 Å) [GeS₃ trigonal pyramid]", "S1": "2 Ge at 2.42 Å (104° apart) and 2 Sr at 3.09 and 3.58 Å", "S2": "3 Ge (2 at 2.48 and 1 at 2.50 Å) and 1 Sr at 3.13 Å", "S3": "1 Ge at 2.33 Å and 4 Sr at 2.98 Å", "S4": "3 Ge (1 at 2.33 and 2 at 2.48 Å)"}, "shortest_distances_of_other_pairs_Å": {"Ge–Ge": 3.25, "Sr–Sr": 3.82}, "lowest_mixture_of_other_formulas": [{"formula": "Sr2Ge2S5", "space_group": "P2_1/c", "share_of_atoms": 0.562, "formation_energy_eV_per_atom": -1.353, "structure_is_by_analogy": true}, {"formula": "GeS2", "space_group": "P2_1/c", "share_of_atoms": 0.281, "formation_energy_eV_per_atom": -0.402, "structure_is_from": "the Materials Project"}, {"formula": "Ge", "share_of_atoms": 0.156}], "energy_above_that_mixture_meV_per_atom": 103}, "notes_on_the_results": {"notes": ["DFT reaches this structure both by itself and after a learned potential has taken the relaxation's first steps. No distortion of lower symmetry was looked for, except any that an order of spins or orbitals brings, so the crystal may be unstable against one.", "Through its 7 S, Sr shares faces with 2 Sr, edges with 2 Sr and 2 Ge, and corners with 4 Sr and 7 Ge. Through its 3 S, Ge1 shares corners with 1 Sr and 6 Ge (Ge–S–Ge 101 to 111°). Through its 3 S, Ge2 shares edges with 2 Sr, and corners with 2 Sr and 4 Ge (Ge–S–Ge 101 to 109°). Through its 3 S, Ge3 shares corners with 4 Sr and 4 Ge (Ge–S–Ge 104 to 111°).", "The formation energy is relative to fcc Sr (ferromagnetic in r²SCAN, unlike the real metal; the moments lower that metal by about 8 meV per Sr atom), diamond Ge and orthorhombic S₈.", "No moments survive from a start with parallel spins.", "The band gap is indirect, from a point near k = (0.45, 0, −0.22) to the zone-boundary point k = (0.5, 0, 0). At their nearest, the two edges' k-points lie 0.15 Å⁻¹ apart. The least direct gap lies at a point near k = (0.49, 0, −0.14). Here k is in the reciprocal axes of the conventional cell.", "At its size, the gap in r²SCAN is typically 20 to 40% too narrow, by our tests, and can be under half the real one."]}, "run_times": {"relaxation_and_ground_state": ["The learned potential PET-MAD, first guess at the structure, which DFT may not use (8 atoms): 15 s on 4 vCPUs (AMD EPYC).", "r²SCAN single point, 3 runs (8 atoms): from 17 s (60 k-points, spin-polarised) to 19 s (224 k-points) on 4 vCPUs (AMD EPYC), summing to 53 s.", "r²SCAN relaxation, 3 runs (8 atoms): from 11 s (60 k-points, 2 steps) to 19 s (60 k-points, 6 steps) on 4 vCPUs (AMD EPYC), summing to 45 s.", "r²SCAN single point with band energies, 4 runs (8 atoms, 60 k-points): from 12 s (bands at 20 k-points) to 22 s (bands at 107 k-points) on 4 vCPUs (AMD EPYC), summing to 65 s.", "Together these used 12 vCPU-minutes."]}}